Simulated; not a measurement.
{"formula": "Ti5Cu", "space_group": "P-62m", "property": "electric field gradients and quadrupole couplings", "method": {"name": "r²SCAN", "program": "dft", "known_error": "In our tests on 74 crystals, none a known magnet or with a U, 83 quadrupole couplings lay typically 10% from the measured ones, but small ones can be far off, and in four salts with nearly degenerate d orbitals Fe's Mössbauer splittings were mostly 1.6 to 3 times too large."}, "notes": ["The gradients are for atoms at rest. Vzz is the tensor's principal value of largest size. A coupling is the size of eQVzz/h, for the isotope's tabulated quadrupole moment Q (Stone, IAEA, INDC(NDS)-0833, 2021). A site's number counts its element's sites in the structure's order.", "The gradients are those of the magnetic state, whose order, uneven filling of the orbitals or slight distortion can give a site a gradient or an asymmetry that the structure's symmetry forbids. Where it makes a site's atoms differ, the largest is given. An NQR line leaves out the hyperfine field of that order, which would split it.", "The remaining notes are on the crystal's structure and ground state.", "r²SCAN can give a metal moments that are too large, or that the real one lacks, and can choose the wrong order."], "caution": "Some of these results are doubtful; see the notes after them.", "values": {"sites": {"Ti1": {"Vzz_1e21_V_per_m2": -0.25, "asymmetry": 0.0, "isotope": "49Ti", "quadrupole_coupling_size_MHz": 1.51, "highest_NQR_line_MHz": 0.323}, "Ti2": {"Vzz_1e21_V_per_m2": -0.21, "asymmetry": 0.62, "isotope": "49Ti", "quadrupole_coupling_size_MHz": 1.25, "highest_NQR_line_MHz": 0.257}, "Cu": {"Vzz_1e21_V_per_m2": 0.31, "asymmetry": 0.0, "Vzz_axis": "along c", "isotope": "63Cu", "quadrupole_coupling_size_MHz": 1.64, "highest_NQR_line_MHz": 0.82}}}, "structure": {"cell": {"a": 4.932, "c": 4.632}, "sites": [["Ti", "2c", "1/3", "2/3", 0], ["Ti", "3g", 0.3162, 0, 0.5], ["Cu", "1a", 0, 0, 0]], "relaxed_in": "r²SCAN", "starting_structure": "a calculated one from the Open Quantum Materials Database"}, "ground_state": {"method": "r²SCAN", "program": "dft", "energy_above_hull_meV_per_atom": 132, "magnetic_order": "ferromagnetic", "kind_of_order_is_decided_in_this_method": false}, "notes_on_the_results": {"notes": ["By Löwdin's projections, Cu's d orbitals hold 9.65 electrons, and dxy + dx²−y² − (dxz + dyz)/2 − dz² is +0.01, with z along the axis of Vzz. These counts move charge from anions to cations, so they compare only between sites with like neighbours, and to about 0.03 electron. A positive imbalance makes Vzz more positive, but uneven p orbitals, which aren't counted, often outweigh it.", "At Ti1 and Ti2, a coarser mesh of k-points may change the gradient by up to a quarter, or by 0.04 × 10²¹ V/m² where it is small.", "The remaining notes are on the crystal's structure and ground state.", "The magnetic order is undecided, since the lowest states are too close to rank with confidence."]}, "run_times": {"this_property": ["r²SCAN single point with electric field gradients, 2 runs (6 atoms, spin-polarised): 49 s (2,366 k-points) and 99 s (5,202 k-points) on 16 vCPUs (Intel Xeon).", "r²SCAN single point (6 atoms, 1,584 k-points, spin-polarised): 2.6 min on 4 vCPUs (Intel Xeon).", "Together these used 50 vCPU-minutes."]}}